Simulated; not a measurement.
{"formula": "Fe2CoGaN", "space_group": "P4/mmm", "property": "magnetocrystalline anisotropy and orbital moments", "method": {"name": "r²SCAN with spin–orbit coupling, in the projected form, by second variation, summed by tetrahedra, without the spins' canting", "program": "dft", "known_error": "On 20 ferromagnetic metals in our tests, given their measured structures and orders, it had the measured easy direction for 16 and the anisotropy constant within a factor of two for 10, but another order can reverse its sign. r²SCAN has no unique form for spins that can tilt. On 60 random magnets with small cells, in the DFT code but with smearing, older PAW data and coarser k-meshes, the spin–orbit part in its multicollinear form, which we trust less, differed from the projected form's by a median of 21%, and had the other sign for 6."}, "notes": ["The anisotropy is for 0 K, and includes the dipolar energy. We haven't tested the orbital moments against measurements.", "The remaining notes are on the crystal's structure and ground state.", "r²SCAN can give a metal moments that are too large, or that the real one lacks, and can choose the wrong order."], "structure": {"cell": {"a": 3.765, "c": 3.793}, "sites": [["Fe", "2e", 0, 0.5, 0.5], ["Co", "1a", 0, 0, 0], ["Ga", "1c", 0.5, 0.5, 0], ["N", "1b", 0, 0, 0.5]], "relaxed_in": "r²SCAN", "starting_structure": "a calculated one from the Alexandria database"}, "values": {"anisotropy_constant_MJ_per_m3": -0.63, "anisotropy_energy_meV_per_magnetic_atom": -0.07, "easy_plane_at_right_angles_to": "c", "direction_is_clear_of_the_k_point_error": true, "field_that_turns_it_out_of_the_plane_T": 1.3, "spin_magnetisation_T": 1.18, "orbital_moments_μB": {"spins along c": {"Fe": 0.016, "Co": 0.072, "Ga": -0.002, "N": 0.003}, "spins along a": {"Fe": 0.044, "Co": 0.025, "Ga": -0.004, "N": 0.004}}}, "ground_state": {"method": "r²SCAN", "program": "dft", "energy_above_hull_meV_per_atom": 282, "magnetic_order": "ferromagnetic"}, "notes_on_the_results": {"notes": ["Spin–orbit coupling is added to the collinear state by second variation. In r²SCAN the spin moments within atomic spheres are Fe 2.08, Co 1.15, Ga −0.14, N 0.08 μB. The magnetic atoms are taken to be those of Fe and Co.", "The spins lie in the plane at right angles to c. Along c they cost 0.070 meV per magnetic atom more, so K = −0.63 MJ/m³, to within about 0.04 from the k-points and how they are summed.", "In meV per magnetic atom, the energy along a less that along c is made of −0.048 from spin–orbit coupling in second variation with smearing, −0.009 from removing the smearing and −0.013 from the dipolar fields between the atoms (without a sample's shape). Half the change in each element's spin–orbit energy is Fe +0.024, Co −0.062, Ga −0.007, N −0.001. That splits what two elements cause together equally between them, and would add up to the first part if second order were exact.", "Orbital moments are means over a site's atoms, projected on orthogonalised (Löwdin) atomic orbitals, in second variation, and positive where parallel to the atom's spin.", "As a magnet it has no easy axis, and so no magnetic hardness.", "The dipolar part is summed over the spin density of the run without spin–orbit coupling. It leaves out each atom's field on itself, taking an atom to be all the points that lie nearest to it. With touching spheres as the atoms, it would be −0.010 meV per magnetic atom, in place of −0.013.", "In its projected form, r²SCAN sees the spin density only along the direction that is being tested, so a tilt of the spins away from that direction has no exchange field. Symmetry lets the spins cant when they lie along some of these directions. The projected form leaves out the energy of that canting, which can exceed the whole anisotropy, and reverse its sign.", "The finest k-mesh has 5,488 points. The directions' energies are summed on it by tetrahedra, which have no smearing but converge more slowly with the k-mesh. The density, the spin and orbital moments and the elements' shares have a Gaussian smearing of 0.1 eV. The PAW data and the cutoff, of 561 eV, are the defaults of the DFT code."]}, "run_times": {"this_property": ["r²SCAN single point (5 atoms, 686 k-points, spin-polarised): 17 s on 4 vCPUs (Intel Xeon).", "NumPy and SciPy, dipolar sum over the spin density: 3 s on 4 vCPUs (Intel Xeon).", "r²SCAN single point with force-theorem magnetic anisotropy, continued from the converged state (5 atoms, 686 k-points, 5,488-point k-mesh for the non-self-consistent bands, spin-polarised): 96 s on 4 vCPUs (Intel Xeon).", "Together these used 7.7 vCPU-minutes."]}}